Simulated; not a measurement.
{"formula": "LiNb8O14", "space_group": "Pbam", "property": "band gap", "method": {"name": "HSE06, without phonons or spin–orbit coupling", "program": "dft", "known_error": "We have no test on such magnets, and in our tests on 44 magnetic insulators of 3d metals HSE06 missed the measured gap by 0.7 eV on average."}, "notes": ["The least direct gap is taken within one spin.", "Coordinates of k are in the reciprocal axes of the conventional cell.", "The remaining notes are on the crystal's structure and ground state.", "Without a U, r²SCAN can turn an insulating oxide or halide with moments into a metal.", "r²SCAN can give a metal moments that are too large, or that the real one lacks, and can choose the wrong order."], "caution": "The crystal's structure or ground state is in some doubt; see the notes after the results.", "structure": {"cell": {"a": 9.162, "b": 10.303, "c": 5.932}, "sites": [["Li", "2a", 0, 0, 0], ["Nb", "4g", 0.1201, 0.3332, 0], ["Nb", "4h", 0.1118, 0.8385, 0.5], ["Nb", "8i", 0.1291, 0.5763, 0.2344], ["O", "2b", 0, 0, 0.5], ["O", "2d", 0, 0.5, 0.5], ["O", "4g", 0.236, 0.151, 0], ["O", "4h", 0.2344, 0.6785, 0.5], ["O", "8i", 0.0052, 0.7508, 0.2503], ["O", "8i", 0.2426, 0.9106, 0.251]], "relaxed_in": "r²SCAN", "starting_structure": "a calculated one from the Materials Project"}, "values": {"band_gap_eV": 0.12, "gap_type": "indirect", "valence_top_at": "Γ", "conduction_bottom_at": "zone-boundary point k = (0, 0.5, 0)", "least_direct_gap_eV": 0.24, "least_direct_gap_at": "Γ"}, "ground_state": {"method": "r²SCAN", "program": "dft", "energy_above_hull_meV_per_atom": 55, "band_gap_eV": 0.0, "magnetic_order": "ferromagnetic", "kind_of_order_is_decided_in_this_method": false}, "notes_on_the_results": {"notes": ["Both edges belong to the minority spin.", "The remaining notes are on the crystal's structure and ground state.", "The magnetic order is undecided, since the lowest states are too close to rank with confidence."]}, "run_times": {"this_property": ["HSE06 single point with band energies, 2 runs (46 atoms, 24 k-points, spin-polarised): 2.5 min (bands at 11 k-points) and 3.0 min (bands at 5 k-points) on 32 vCPUs (AMD EPYC).", "PBEsol+U single point, 4 runs (46 atoms, 8 k-points, spin-polarised): 17 to 76 s each on 4 vCPUs, summing to 2.4 min.", "PBEsol+U search for the lowest filling of the orbitals (46 atoms, 8 k-points, spin-polarised, light settings): 21 s on one H100 GPU.", "HSE06 single point with band energies, with its SCF unconverged, 2 runs (46 atoms, 24 k-points, bands at 11 k-points, spin-polarised): 7.0 to 26 min each on 32 vCPUs.", "Together these used 21 vCPU-hours and 21 s of an H100."]}}